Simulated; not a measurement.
{"formula": "TaW2Se2S4", "space_group": "P3m1", "property": "magnetic moments under pressure", "method": {"name": "r²SCAN+rVV10, from cells of slightly less and more volume with the shape and atoms relaxed, at 0 K", "program": "dft", "known_error": "In our tests of r²SCAN on three strongly magnetic metals, the net moment's fall with pressure was within 12% of the measured one in two of them, but three times too small in YFe₂, and in 29 crystals whose d ln m/d ln V was 1 or more, another meta-GGA found no magnetic order in half, and typically differed by a factor of two in the rest."}, "notes": ["Its molecules, chains or layers are only weakly bound to one another, so the modulus, and any slope per GPa, is rough.", "The values leave out spin–orbit coupling.", "The remaining notes are on the crystal's structure and ground state.", "The magnetic orders were compared without spin–orbit coupling, which is strong on Ta, and can change which is lowest.", "r²SCAN+rVV10 can give a metal moments that are too large, or that the real one lacks, and can choose the wrong order."], "caution": "Some of these results are doubtful; see the notes after them.", "values": {"log_moment_slope_with_log_volume": null, "hydrostatic_bulk_modulus_GPa": 36.1}, "structure": {"cell": {"a": 3.258, "c": 19.56}, "sites": [["Ta", "1a", 0, 0, 0], ["W", "1a", 0, 0, 0.3564], ["W", "1b", "1/3", "2/3", 0.6723], ["Se", "1b", "1/3", "2/3", 0.0887], ["Se", "1b", "1/3", "2/3", 0.9114], ["S", "1a", 0, 0, 0.5939], ["S", "1a", 0, 0, 0.7507], ["S", "1b", "1/3", "2/3", 0.2781], ["S", "1b", "1/3", "2/3", 0.4349]], "relaxed_in": "r²SCAN+rVV10", "starting_structure": "a calculated one from the Alexandria database"}, "ground_state": {"method": "r²SCAN+rVV10", "program": "dft", "energy_above_hull_meV_per_atom": 62, "magnetic_order": "ferromagnetic", "kind_of_order_is_decided_in_this_method": false}, "notes_on_the_results": {"notes": ["With 2% less and more volume (steps of 0.02 in ln V), and the shape and atoms relaxed, in the same magnetic order, the pressure changes by +0.82 and −0.62 GPa, which is a bulk modulus of 36.1 GPa. Each 1% of volume changes a by 0.11% and c by 0.79%.", "The integral of the spin density's size, which is 0.09 μB per atom, changes by −2.89% when squeezed and by +1.21% when stretched. Those make no single slope, as where the spin state changes. The squeezed side alone gives a d ln m/d ln V of 1.45 and the stretched side 0.60, and neither counts as a result.", "Its elastic constants didn't settle whether the structure is mechanically stable, and these results are for it with its symmetry kept.", "The remaining notes are on the crystal's structure and ground state.", "The magnetic order is undecided, since the lowest states are too close to rank with confidence."]}, "run_times": {"this_property": ["r²SCAN+rVV10 relaxation in a fixed cell, 5 runs (9 atoms, 450 k-points, spin-polarised): from 23 s (3 steps) to 60 s (5 steps) on 16 vCPUs, summing to 3.5 min."]}}